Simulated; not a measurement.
{"formula": "SnF4", "space_group": "I4/mmm", "property": "Mössbauer parameters", "of": {"nucleus": "119Sn"}, "method": {"name": "r²SCAN+rVV10", "program": "dft", "known_error": "In our tests its isomer shifts missed 27 measured ones by 0.12 mm/s on average, and its splittings were typically a quarter off, and too large for tin(II)."}, "notes": ["The parameters are for atoms at rest. The splitting has the sign of eQVzz, for the excited nucleus's tabulated quadrupole moment Q of −132 mb (Stone, IAEA, INDC(NDS)-0833, 2021).", "The isomer shift is against CaSnO₃ or SnO₂, from the density at the nucleus by a straight line that is fitted to measured shifts. How well it ranks similar crystals hasn't been tested.", "Spin–orbit coupling is left out, which can move the gradients at and beside Sn. In our tests it moved some heavy elements' by next to nothing, and Bi's in Bi₂Se₃ by over half.", "The remaining notes are on the crystal's structure and ground state.", "The gap of a halide in r²SCAN+rVV10 is typically 25 to 35% too narrow, by our tests."], "caution": "The crystal's structure or ground state is in some doubt; see the notes after the results.", "structure": {"cell": {"a": 4.062, "c": 7.671}, "sites": [["Sn", "2a", 0, 0, 0], ["F", "4c", 0, 0.5, 0], ["F", "4e", 0, 0, 0.2462]], "relaxed_in": "r²SCAN+rVV10", "starting_structure": "a measured one from the Crystallography Open Database"}, "values": {"sites": {"Sn": {"isomer_shift_mm_per_s": -0.21, "quadrupole_splitting_mm_per_s": 2.09, "Vzz_1e21_V_per_m2": -25.3, "asymmetry": 0, "Vzz_axis": "along c (towards a neighbouring F)"}}}, "measured": ["The measured isomer shift of its Sn atoms is −0.36 mm/s, against SnO₂ (quoted by Kurian and Filatov, Journal of Chemical Physics, 2009)."], "ground_state": {"method": "r²SCAN+rVV10", "program": "dft", "energy_above_hull_meV_per_atom": 0, "magnetic_order": "none"}, "notes_on_the_results": {"notes": ["By Löwdin's projections, Sn's valence shell holds 0.71 s and 1.17 p electrons, of which the p orbital along the axis of Vzz holds 0.40 electrons, and the two across it 0.39 each on average. These counts move charge from anions to cations, so they compare only between sites with like neighbours, and to about 0.03 electron. So small an imbalance says little about the gradient. In a few test crystals an s electron was worth about +3.6 mm/s of shift, and a p electron −0.4.", "The remaining notes are on the crystal's structure and ground state.", "Learned potentials relaxed some other structures of this formula and put them higher, and DFT didn't calculate them, so one may still be lower."]}, "run_times": {"this_property": ["r²SCAN+rVV10 single point with electric field gradients (5 atoms, 600 k-points): 6 s on 4 vCPUs (Intel Xeon).", "r²SCAN+rVV10 single point (5 atoms, 600 k-points): 6 s on 4 vCPUs (Intel Xeon).", "Together these used 48 vCPU-seconds."]}}